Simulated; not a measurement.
{"formula": "CsLaCoCl6", "space_group": "C2", "property": "orbital make-up of the electronic states", "method": {"name": "r²SCAN+U+rVV10 (U = 2.3 eV on Co), with Löwdin's projections of the states", "program": "our DFT code", "known_error": "In our tests on eleven compounds of Cr to Ni, VASP's U, which acts on other orbitals than our DFT code's, gave the d states 1 to 9 points more of the valence edge, in one made the lowest empty state another band's, and moved the d states' centre up by up to 0.4 eV and the anion's p down by up to 0.6 in the five where those were compared, while another choice of orbitals often changes a share by 10 to 60% of itself."}, "notes": ["Our DFT code projects the states on free atoms' orbitals, made orthogonal by Löwdin's method, and our own script averages over energy, so counts and shares are approximate.", "A shell's centre is the mean energy of the middle 80% of its filled states, over all its element's atoms, and its marks are the means around their 10% and 90% points. Its count includes its share of the bonds, so a formally empty shell has one too.", "Energies are from the valence-band top, and states are counted down to −12 eV, or −17 for Cs 5p, La 5d and Cl 3p. A shell may have gaps between its marks, so its centre is a mean and needn't be a level. Weight in a distant band can pull a mark far out, and the centre too.", "The U lowers the filled states of the shell that it acts on and raises the empty ones, so these figures depend on its size.", "The shares of the highest filled and the lowest empty state are means over any states that are degenerate with them. Those within 0.3 eV can differ, since a flatter band nearby can outweigh that state.", "The rest of the states lies in shells that aren't named, such as most elements' outer s, or in no orbital, as between the atoms. Most metals' empty p shells aren't projected on, so their neighbours' counts and shares take in part of that weight.", "The empty d shell of Cs isn't projected on, so the other atoms' shares take in part of that weight.", "The d shell of La is wide enough to take in part of the neighbours' states, so its weight in the filled states can be too high.", "The f shell of La is empty in the free atom, so its count is mixed in from other states, and its weight in the filled states depends much on the projection.", "These states are calculated without spin–orbit coupling, which would split Cs 5p.", "The remaining notes are on the crystal's structure and ground state.", "The crystal's structure is within 0.1 Å of space group P312.", "In our tests on five chlorides and bromides, the gap in r²SCAN with a U was up to 1.5 eV too narrow.", "r²SCAN+U+rVV10 can choose the wrong magnetic order, or give one to a crystal that really has none.", "With a U, an order of the d orbitals can distort a crystal far more than it really does."], "caution": "The crystal's structure or ground state is in some doubt; see the notes after the results.", "structure": {"cell": {"a": 6.806, "b": 11.909, "c": 7.592, "beta": 90.13}, "sites": [["Cs", "2a", 0, 0, 0], ["La", "2b", 0, 0.6658, 0.5], ["Co", "2b", 0, 0.334, 0.5], ["Cl", "4c", 0.126, 0.4827, 0.3021], ["Cl", "4c", 0.1548, 0.1929, 0.3059], ["Cl", "4c", 0.2077, 0.8257, 0.3071]], "relaxed_in": "r²SCAN+U+rVV10 (U = 2.3 eV on Co)", "starting_structure": "a calculated one from the Alexandria database"}, "values": {"filled_shells": {"Cs 5p": {"electrons_per_atom": 6.0, "centre_eV": -5.97, "lower_mark_eV": -6.0, "upper_mark_eV": -5.7}, "La 5d": {"electrons_per_atom": 1.5, "centre_eV": null, "lower_mark_eV": null, "upper_mark_eV": -0.8}, "La 4f": {"electrons_per_atom": 0.2, "centre_eV": -0.9, "lower_mark_eV": -2.2, "upper_mark_eV": -0.4}, "Co 3d": {"electrons_per_atom": 7.2, "centre_eV": -2.57, "lower_mark_eV": -4.2, "upper_mark_eV": -0.2}, "Cl 3p": {"electrons_per_atom": 5.6, "centre_eV": -1.32, "lower_mark_eV": -2.8, "upper_mark_eV": -0.4}}, "shares_within_0.3_eV_of_the_valence_band_top_percent": {"Cl 3p": 61, "Co 3d": 37, "La 5d": 1, "the rest": 1}, "shares_within_0.3_eV_of_the_conduction_band_bottom_percent": {"Co 3d": 93, "Cl 3p": 3, "La 4f": 1, "La 5d": 1, "the rest": 2}, "shares_of_the_highest_filled_state_percent": {"Cl 3p": 81, "Co 3d": 16, "the rest": 2}, "shares_of_the_lowest_empty_state_percent": {"Co 3d": 93, "Cl 3p": 3, "La 5d": 2, "the rest": 2}, "other_spins_edge_below_the_valence_band_top_eV": 0.07, "other_spins_edge_above_the_conduction_band_bottom_eV": 1.26, "top_and_bottom_have_opposite_spins": true}, "ground_state": {"method": "r²SCAN+U+rVV10", "program": "our DFT code", "energy_above_hull_meV_per_atom": 110, "magnetic_order": "ferromagnetic", "kind_of_order_is_decided_in_this_method": false}, "notes_on_the_results": {"notes": ["Part of La 5d lies far down, among the s bands, which pull its lower mark down to −13.6 eV, and can pull its centre too, which comes out at −3.53 eV, so neither is given as a value.", "The highest energy at which Cs 5p holds most of the states is −5.89 eV, and the next band begins 1.65 eV above that.", "The remaining notes are on the crystal's structure and ground state.", "The crystal's relaxation began in space group P312 with 9 atoms in the primitive cell, and didn't keep that symmetry.", "The magnetic order is undecided, since the lowest states are too close to rank with confidence.", "The electrons with a U may settle in several states, and this is the lowest that a search found in this cell."]}, "run_times": {"this_property": ["Our DFT code, r²SCAN+U+rVV10 single point with density of states (9 atoms, 100 k-points, 800-point k-mesh for the density of states, spin-polarised): 2.8 min on 16 vCPUs (Intel Xeon)."]}}